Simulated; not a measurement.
{"formula": "AgCoO2", "space_group": "P6_3/mmc", "property": "point defect", "of": {"defect": "Co vacancy"}, "method": {"name": "HSE06 supercell at one k-point, with the atoms held where r²SCAN left them after a search in PBEsol, and corrected for its size", "program": "VASP 6.6.1, with our DFT code for the band gap and the permittivities, and pydefect 0.10.1 for the correction"}, "notes": ["Charges from +1 to −3 were calculated, in a supercell of 144 atoms whose images lie 8.6 Å apart. There, at one mean-value k-point, away from Γ, VASP relaxed 30 defect structures with PBEsol, and then, with r²SCAN, the best at each charge that the defect held. A relaxation stops, often at its first step in the second functional, once it is predicted to gain under 4 meV more in the first or 8 meV in the second, and that gain is counted. One that runs out of steps may have up to 50 meV left. The size correction (after Kumagai and Oba) uses a static permittivity of 11.2 to 13.1 by axis.", "The host's Co may turn high-spin beside a defect, which wasn't sought, so lower states may have been missed.", "The remaining notes are on the crystal's structure and ground state.", "r²SCAN puts Cu's and Ag's filled d levels too high, so such a compound's gap is typically 0.8 to 1.5 eV too narrow, and can close."], "caution": "Some of these results are doubtful; see the notes after them.", "values": {"stable_charges": null, "transition_levels": null}, "structure": {"cell": {"a": 2.859, "c": 24.565}, "sites": [["Ag", "2a", 0, 0, 0], ["Ag", "2c", "1/3", "2/3", 0.25], ["Co", "4f", "1/3", "2/3", 0.625], ["O", "4e", 0, 0, 0.0861], ["O", "4f", "1/3", "2/3", 0.1639]], "relaxed_in": "r²SCAN", "starting_structure": "a calculated one from the Materials Project"}, "ground_state": {"method": "r²SCAN", "program": "our DFT code", "energy_above_hull_meV_per_atom": 0, "magnetic_order": "none"}, "notes_on_the_results": {"notes": ["VASP then ran HSE06 on five of the defect's structures and on the perfect cell, with the atoms held. Those are the states that were stable in r²SCAN or might become so, and the hybrid hasn't tested any other charge. The valence-band top is the perfect cell's highest level, moved by r²SCAN's step from its k-point to the true top, and the gap of 2.8 eV is HSE06's by our DFT code.", "Its levels in HSE06 aren't settled, since not every run finished soundly.", "Counting from the valence-band top, the study from r²SCAN's energies, in the same gap, has (+1/0) at 0.67 eV; (0/−1) at 1.75 eV; (−1/−2) at 2.09 eV; (−2/−3) at 2.13 eV.", "These further numbers aren't settled. By HSE06's own states, at 0, −1, −2 and −3, (0/−1) lies 1.23 eV above the valence-band top, (−1/−2) lies 1.04 eV below the conduction-band bottom and (−2/−3) lies 0.37 eV below the conduction-band bottom."], "on_the_method": {"known_error": "This sort of defect wasn't checked systematically, but donors' levels deeper than 0.1 eV were 0.3 eV from measured ones on average, and anion vacancies' 0.5 eV."}}, "run_times": {"this_property": ["Our DFT code, r²SCAN single point (16 atoms, 64 k-points): 5 s on 4 vCPUs (AMD EPYC).", "Our DFT code, HSE06 single point with band energies (16 atoms, 200 k-points, bands at 4 k-points): 2.2 min on 16 vCPUs (Intel Xeon).", "Our DFT code, r²SCAN single point with band energies (16 atoms, 200 k-points, bands at 4 k-points): 9 s on 4 vCPUs (AMD EPYC).", "Our DFT code, r²SCAN DFPT Γ-point phonons, permittivity and Born charges with their ground state (16 atoms, 242 k-points, further k-points of its own for the field's response): 3.3 min on 16 vCPUs (Intel Xeon).", "pydefect, finite-size charge corrections, 33 runs: 2 to 4 s each on 4 vCPUs (AMD EPYC), summing to 93 s.", "Its runs, timed or not, include those on the perfect crystal, and the semilocal search for the defect's structures."]}}